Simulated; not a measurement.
{"formula": "Mg4Ir2InGe", "space_group": "P-6m2", "property": "electric field gradients and quadrupole couplings", "method": {"name": "r²SCAN", "program": "our DFT code", "known_error": "In our tests on 74 crystals, 83 quadrupole couplings of various elements lay typically 10% from the measured ones, and within 25% four times in five, though small ones can be far off."}, "notes": ["The gradients are for atoms at rest. Vzz is the tensor's principal value of largest size. A coupling is the size of eQVzz/h, for the isotope's tabulated quadrupole moment Q (Stone, IAEA, INDC(NDS)-0833, 2021). A site's number counts its element's sites in the structure's order. The gradients are calculated with harder PAW data than usual, which can change the gradients at elements other than Ir by about a tenth.", "Spin–orbit coupling is left out, which can move the gradients at and beside Ir and In. In our tests it moved some heavy elements' by next to nothing, and Bi's in Bi₂Se₃ by over half."], "caution": "Some of these results are doubtful; see the notes after them.", "values": {"sites": {"Mg1": {"Vzz_1e21_V_per_m2": -0.86, "asymmetry": 0.0, "isotope": "25Mg", "quadrupole_coupling_size_MHz": 4.15, "highest_NQR_line_MHz": 1.25}, "Mg2": {"Vzz_1e21_V_per_m2": -0.9, "asymmetry": 0.0, "isotope": "25Mg", "quadrupole_coupling_size_MHz": 4.32, "highest_NQR_line_MHz": 1.3}, "In": {"Vzz_1e21_V_per_m2": 28.9, "asymmetry": 0.0, "isotope": "115In", "quadrupole_coupling_size_MHz": 539, "highest_NQR_line_MHz": 89.8}, "Ge": {"Vzz_1e21_V_per_m2": 16.6, "asymmetry": 0.0, "isotope": "73Ge", "quadrupole_coupling_size_MHz": 78.5, "highest_NQR_line_MHz": 13.1}}}, "structure": {"cell": {"a": 4.454, "c": 8.52}, "sites": [["Mg", "2g", 0, 0, 0.3311], ["Mg", "2h", "1/3", "2/3", 0.1714], ["Ir", "1a", 0, 0, 0], ["Ir", "1d", "1/3", "2/3", 0.5], ["In", "1e", "2/3", "1/3", 0], ["Ge", "1f", "2/3", "1/3", 0.5]], "relaxed_in": "r²SCAN", "starting_structure": "a calculated one from the Open Quantum Materials Database"}, "ground_state": {"method": "r²SCAN", "program": "our DFT code", "energy_above_hull_meV_per_atom": 58, "magnetic_order": "none"}, "notes_on_the_results": {"notes": ["At Ir1, a coarser mesh of k-points changes the gradient by 20%.", "At Ir2, a coarser mesh of k-points changes the gradient by 18%.", "By Löwdin's projections, Ir1's d orbitals hold 8.56 electrons, and dxy + dx²−y² − (dxz + dyz)/2 − dz² is −0.11, with z along the axis of Vzz; Ir2's d orbitals hold 8.46 electrons, and dxy + dx²−y² − (dxz + dyz)/2 − dz² is −0.11, with z along the axis of Vzz. These counts move charge from anions to cations, so they compare only between sites with like neighbours, and to about 0.03 electron. A positive imbalance makes Vzz more positive, but uneven p orbitals, which aren't counted, often outweigh it.", "The gradient at Ir1 and Ir2 is less sure than the known error says. In our repeats of gradients over 0.3 × 10²¹ V/m² that passed our other checks, our DFT code's and VASP's sizes differed by over a quarter at 17 of 48 sites of Ni and 12 of 44 of Ir, against 4% of all others.", "At Mg1, Mg2, In and Ge, a coarser mesh of k-points may change the gradient by up to a quarter, or by 0.04 × 10²¹ V/m² where it is small."]}, "run_times": {"this_property": ["Our DFT code, r²SCAN single point with electric field gradients (8 atoms, 3,240 k-points, 800 eV cutoff): 48 s on 16 vCPUs (AMD EPYC).", "Our DFT code, r²SCAN single point with electric field gradients (8 atoms, 1,568 k-points, 800 eV cutoff): 93 s on 4 vCPUs (AMD EPYC).", "Our DFT code, r²SCAN single point (8 atoms, 726 k-points): 23 s on 4 vCPUs (AMD EPYC).", "Together these used 21 vCPU-minutes."]}}